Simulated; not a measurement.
{"formula": "ZnPt3O8", "space_group": "R-3m", "property": "Bader charges", "method": {"name": "r²SCAN+rVV10, with Bader's analysis of the density", "program": "our DFT code", "known_error": "In our tests on over 100 crystals, our DFT code's and VASP's mean charges of an element differed by 0.01 e in the median, and by about 0.3 e at most, in perchlorates, where our DFT code's match a calculation with all the electrons."}, "notes": ["Sites are numbered by element in the order of the structure's list, and are given only where an element's atoms differ by 0.05 e or more.", "A Bader charge is not an oxidation state: in a salt it's usually smaller, and in an alloy it also counts how the atoms share the space.", "Our own script averages the atoms' charges, and gives any maximum of the density on a bond between two like atoms of a non-metal or metalloid to those atoms.", "Electrons between the atoms, as in an electride, count as an atom's unless the density has a maximum there.", "The values leave out spin–orbit coupling.", "The remaining notes are on the crystal's structure and ground state.", "Without a U, r²SCAN+rVV10 can turn an insulating oxide or halide with moments into a metal.", "r²SCAN+rVV10 can give a metal moments that are too large, or that the real one lacks, and can choose the wrong order."], "structure": {"cell": {"a": 6.211, "c": 12.484}, "sites": [["Zn", "3a", 0, 0, 0], ["Pt", "9e", 0.5, 0, 0], ["O", "6c", 0, 0, 0.2561], ["O", "18h", 0.1599, 0.8401, 0.593]], "relaxed_in": "r²SCAN+rVV10", "starting_structure": "a calculated one from the Alexandria database"}, "values": {"mean_charges_e": {"Zn": 1.42, "Pt": 1.72, "O": -0.82}, "charges_of_unlike_sites_e": {"O1": -0.77, "O2": -0.84}, "mean_basin_volumes_Å3": {"Zn": 8.9, "Pt": 12.5, "O": 11.6}}, "ground_state": {"method": "r²SCAN+rVV10", "program": "our DFT code", "energy_above_hull_meV_per_atom": 160, "magnetic_order": "ferromagnetic"}, "run_times": {"this_property": ["Our DFT code, r²SCAN+rVV10 single point with Bader charges (12 atoms, 676 k-points, spin-polarised): 24 s on 16 vCPUs (AMD EPYC)."]}}